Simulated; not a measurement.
{"formula": "RbLi2AsSe4", "space_group": "I-42m", "property": "spin–orbit splittings at the band edges", "method": {"name": "r²SCAN with spin–orbit coupling", "program": "dft", "known_error": "In our tests on 11 semiconductors with no atom heavier than tellurium, r²SCAN's split-off energies were typically 5% under the measured ones (in Carrier and Wei, arXiv:cond-mat/0403409), while its gaps are usually too narrow, and its spin splittings have had only one test against measurement (Sakano et al., arXiv:1205.3005)."}, "notes": ["The bands, and so the gap, were made self-consistent with spin–orbit coupling, with no atom moved.", "Coordinates of k are in the reciprocal axes of the conventional cell.", "The remaining notes are on the crystal's structure and ground state.", "The gap in r²SCAN+rVV10 is typically 20 to 30% too narrow, by our tests."], "structure": {"cell": {"a": 6.991, "c": 8.627}, "sites": [["Rb", "2a", 0, 0, 0], ["Li", "4d", 0, 0.5, 0.25], ["As", "2b", 0, 0, 0.5], ["Se", "8i", 0.1923, 0.1923, 0.3449]], "relaxed_in": "r²SCAN+rVV10", "starting_structure": "a calculated one from the Alexandria database"}, "values": {"r²SCAN_gap_without_the_coupling_eV": 1.3, "r²SCAN_gap_with_the_coupling_eV": 1.26, "valence_top_at": "near k = (0.04, 0.04, 1)", "conduction_bottom_at": "zone-boundary point k = (0, 0, 1)", "valence_split_off_energy_eV": 0.21, "valence_spin_splitting_meV": 27, "valence_spin_splitting_coefficient_α_eV_Å": 0.28, "conduction_spin_splitting_meV": 0, "conduction_spin_splitting_coefficient_α_eV_Å": "under 0.05"}, "ground_state": {"method": "r²SCAN+rVV10", "program": "dft", "energy_above_hull_meV_per_atom": 9, "magnetic_order": "none"}, "notes_on_the_results": {"notes": ["Without the coupling, the valence edge at the zone-boundary point k = (0, 0, 1) has three levels within 64 meV. With it, the second pair of levels there lies 57 meV lower than the first, and the third 241 meV lower. That fits one threefold level which the crystal field has split, with a split-off energy of 206 meV, though the levels' orbitals weren't examined.", "Without the coupling, the conduction edge isn't a threefold level that lies clear of the other bands, so it gets no split-off energy.", "Spins at the valence edge: the band's two branches lie 27 meV apart. The edge lies 0.053 Å⁻¹ from the zone-boundary point k = (0, 0, 1), where time reversal makes them meet, and 6.8 meV higher than the band there. Near that point they part by 2αk, with a linear coefficient α of 0.28 eV Å across [0 0 1] and next to nothing along it. The spins turn the opposite way to k as k goes round the point, in Dresselhaus's pattern. Their component along any one axis makes up at most 50% of their squared length, with each direction of k weighted by its splitting squared. Rashba's pattern makes up 0% of the spins' squared length, with the same weights.", "Spins at the conduction edge: the band's two branches lie within 1 meV of each other. Near the zone-boundary point k = (0, 0, 1) they have no splitting that is linear in k, or one with a coefficient under 0.05 eV Å. The fit gives about 0.014, which is too small to be resolved here."]}, "run_times": {"this_property": ["r²SCAN single point, 2 runs (8 atoms): 16 s (75 k-points) and 19 s (192 k-points) on 4 vCPUs (Intel Xeon).", "r²SCAN single point with band energies, 2 runs (8 atoms, 75 k-points): 14 s (bands at 16 k-points) and 24 s (bands at 59 k-points) on 4 vCPUs (Intel Xeon).", "r²SCAN+SOC single point with band energies (8 atoms, 75 k-points, with a search for the band edges over many further k-points): 11 s on 16 vCPUs (AMD EPYC).", "Together these used 7.8 vCPU-minutes."]}}